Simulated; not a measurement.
{"formula": "Cu2AgAu2Ga2", "space_group": "C2/m", "property": "relaxed structure and formation energy", "method": {"name": "r²SCAN", "program": "dft", "known_error": "On alloys and other crystals with few anions or none in our tests, it missed measured formation enthalpies by 0.05 eV per atom and volumes by 1.5% on average. Its competing phases and elements may have used any of our builds. Put on one zero, their energies agreed within 0.13 meV per atom in nine of ten, but about one magnetic run in fifty ended in another state."}, "notes": ["A learned potential took the relaxation's first steps, and DFT finished it. No distortion of lower symmetry was looked for, except any that an order of spins or orbitals brings, so the crystal may be unstable against one.", "The values with spin–orbit coupling rest on a further run, with no atom moved. All the others leave it out.", "The hull is built from a list of measured and predicted phases of these elements, in the same method. Most of those were relaxed by a learned potential and then loosely by DFT, which in a few left the potential's cell as it was.", "In our tests the cohesive energies of 22 transition metals missed by 0.4 eV per atom on average, and a compound carries its elements' errors in proportion.", "The states at the Fermi level are averaged over about 0.1 eV.", "The formation energy is relative to fcc Cu, fcc Ag, fcc Au and α-Ga.", "Our list of phases has no other structure of this formula, so none was compared."], "structure": {"cell": {"a": 8.948, "b": 3.382, "c": 7.051, "beta": 94.17}, "sites": [["Cu", "4i", 0.1407, 0, 0.4509], ["Ag", "2a", 0, 0, 0], ["Au", "4i", 0.2734, 0, 0.8186], ["Ga", "4i", 0.4432, 0, 0.3066]], "relaxed_in": "r²SCAN", "before_relaxation": {"source": "a calculated one from the Alexandria database", "space_group": "C2/m", "cell": {"a": 9.135, "b": 3.524, "c": 6.922, "beta": 95.68}, "sites": [["Cu", "4i", 0.1386, 0, 0.4461], ["Ag", "2a", 0, 0, 0], ["Au", "4i", 0.2738, 0, 0.8212], ["Ga", "4i", 0.4397, 0, 0.3026]]}}, "values": {"formation_energy_eV_per_atom": -0.067, "energy_above_hull_meV_per_atom": 73, "cohesive_energy_eV_per_atom": 3.38, "band_gap_eV": 0.0, "states_at_fermi_level_per_eV_per_atom": 0.25, "unenhanced_sommerfeld_coefficient_mJ_per_K2_per_mol_of_atoms": 0.6, "density_g_per_cm3": 11.99, "volume_Å3_per_atom": 15.2, "magnetic_order": "none", "formation_energy_with_spin_orbit_eV_per_atom": -0.072, "band_gap_with_spin_orbit_eV": 0.0, "states_at_fermi_level_with_spin_orbit_per_eV_per_atom": 0.25, "dimensions_of_bonding": 3, "is_polar": false, "nearest_neighbours_Å": {"Cu–Ga": 2.56, "Au–Ga": 2.67, "Ag–Ga": 2.82}, "neighbours": {"Cu": "5 Ga (2 at 2.56, 2 at 2.60 and 1 at 2.96 Å), 3 Cu (2 at 2.64 and 1 at 2.66 Å) and 3 Au (2 at 2.70 and 1 at 2.77 Å)", "Ag": "4 Ga at 2.82 Å, 6 Au (2 at 2.84 and 4 at 2.87 Å), 2 Cu at 3.33 Å and 2 Ag at 3.38 Å", "Au": "3 Ga (2 at 2.67 and 1 at 2.75 Å), 3 Cu (2 at 2.70 and 1 at 2.77 Å), 3 Ag (1 at 2.84 and 2 at 2.87 Å) and 2 Au at 3.12 Å", "Ga": "5 Cu (2 at 2.56, 2 at 2.60 and 1 at 2.96 Å), 3 Au (2 at 2.67 and 1 at 2.75 Å), 2 Ag at 2.82 Å and 1 Ga at 2.84 Å"}, "lowest_mixture_of_other_formulas": [{"formula": "AuGa", "space_group": "Pnma", "share_of_atoms": 0.381, "formation_energy_eV_per_atom": -0.219, "structure_is_from": "the Materials Project"}, {"formula": "Cu3Ga", "space_group": "P6_3/mmc", "share_of_atoms": 0.381, "formation_energy_eV_per_atom": -0.105, "structure_is_from": "the Materials Project"}, {"formula": "Ag4Au3", "space_group": "Immm", "share_of_atoms": 0.2, "formation_energy_eV_per_atom": -0.074, "structure_is_from": "Alexandria"}, {"formula": "Ag3Au", "space_group": "Pm-3m", "share_of_atoms": 0.038, "formation_energy_eV_per_atom": -0.059, "structure_is_from": "the Materials Project"}], "energy_above_that_mixture_meV_per_atom": 73}, "notes_on_the_results": {"notes": ["No lower state came from starting with parallel spins."]}, "run_times": {"relaxation_and_ground_state": ["The learned potential PET-MAD, first guess at the structure, which DFT may not use (7 atoms): 14 s on 4 vCPUs (AMD EPYC).", "r²SCAN single point, 5 runs (7 atoms): from 12 s (96 k-points, spin-polarised) to 38 s (384 k-points, spin-polarised, light settings) on 4 vCPUs, summing to 2.1 min.", "r²SCAN relaxation (7 atoms, 432 k-points, 8 steps): 18 s on 16 vCPUs (Intel Xeon).", "r²SCAN single point with band energies (7 atoms, 432 k-points, bands at 556 k-points): 12 s on 16 vCPUs (AMD EPYC).", "r²SCAN single point with density of states (7 atoms, 192 k-points, 1,536-point k-mesh for the density of states): 12 s on 16 vCPUs (AMD EPYC).", "r²SCAN+SOC single point with density of states (7 atoms, 192 k-points, 1,536-point k-mesh for the density of states): 27 s on 16 vCPUs (AMD EPYC).", "Together these used 28 vCPU-minutes."]}}